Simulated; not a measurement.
{"formula": "NaAgSbBr6", "space_group": "P312", "property": "orbital make-up of the electronic states", "method": {"name": "r²SCAN+rVV10, with Löwdin's projections of the states", "program": "our DFT code", "known_error": "In our tests on 61 crystals, our DFT code and VASP agreed within 0.05 eV on a centre and 1 point on a share nine times in ten, but another choice of orbitals often changes a share by 10 to 60% of itself, and typically moves a centre by 0.1 eV, or by 0.3 for an early metal's d and 0.7 for a metal's p."}, "notes": ["Our DFT code projects the states on free atoms' orbitals, made orthogonal by Löwdin's method, and our own script averages over energy, so counts and shares are approximate.", "A shell's centre is the mean energy of the middle 80% of its filled states, over all its element's atoms, and its marks are the means around their 10% and 90% points. Its count includes its share of the bonds, so a formally empty shell has one too.", "Energies are from the Fermi level, and states are counted down to −12 eV, or −17 for Sb 5s, Sb 5p and Br 4p. A shell may have gaps between its marks, so its centre is a mean and needn't be a level. Weight in a distant band can pull a mark far out, and the centre too.", "Densities of states are of both spins, and are converged to about 5%, except beside narrow peaks and in dips. Those at the Fermi level are averaged over about 0.1 eV, so beside a steep edge they take in its tail.", "The rest of the states lies in shells that aren't named, such as most elements' outer s, or in no orbital, as between the atoms. Most metals' empty p shells aren't projected on, so their neighbours' counts and shares take in part of that weight.", "These states are calculated without spin–orbit coupling, which would split Br 4p and Sb 5p.", "The remaining notes are on the crystal's structure and ground state.", "Without a U, r²SCAN+rVV10 can turn an insulating oxide or halide with moments into a metal.", "r²SCAN+rVV10 can give a metal moments that are too large, or that the real one lacks, and can choose the wrong order."], "caution": "The crystal's structure or ground state is in some doubt; see the notes after the results.", "values": {"filled_shells": {"Ag 4d": {"electrons_per_atom": 9.9, "centre_eV": -2.13, "lower_mark_eV": -3.3, "upper_mark_eV": -0.3}, "Sb 5s": {"electrons_per_atom": 1.7, "centre_eV": -8.89, "lower_mark_eV": -14.0, "upper_mark_eV": -1.8}, "Sb 5p": {"electrons_per_atom": 2.2, "centre_eV": null, "lower_mark_eV": null, "upper_mark_eV": -3.6}, "Br 4p": {"electrons_per_atom": 5.4, "centre_eV": -2.29, "lower_mark_eV": -4.2, "upper_mark_eV": -0.7}}, "states_at_the_fermi_level_per_eV_per_atom": 0.59, "mean_states_per_eV_per_atom_in_ranges_from_the_fermi_level": {"−1.5 to 0 eV": 0.87, "−0.3 to 0 eV": 1.31, "0 to 0.3 eV": 0.35, "0 to 1.5 eV": 0.075}, "shares_at_the_fermi_level_percent": {"Br 4p": 68, "Ag 4d": 16, "Sb 5s": 14, "the rest": 2}, "states_at_the_fermi_level_per_eV_per_atom_of_its_element": {"Ag 4d": 0.82, "Sb 5s": 0.77, "Sb 5p": 0.012, "Br 4p": 0.6}}, "structure": {"cell": {"a": 7.009, "c": 6.382}, "sites": [["Na", "1a", 0, 0, 0], ["Ag", "1d", "1/3", "2/3", 0.5], ["Sb", "1f", "2/3", "1/3", 0.5], ["Br", "6l", 0.358, 0.013, 0.7459]], "relaxed_in": "r²SCAN+rVV10", "starting_structure": "a calculated one from the Alexandria database"}, "ground_state": {"method": "r²SCAN+rVV10", "program": "our DFT code", "energy_above_hull_meV_per_atom": 53, "magnetic_order": "ferromagnetic", "kind_of_order_is_decided_in_this_method": false}, "notes_on_the_results": {"notes": ["Part of Sb 5p lies far down, among the s bands, which pull its lower mark down to −14.7 eV, and can pull its centre too, which comes out at −5.58 eV, so neither is given as a value.", "Within 1.5 eV of the Fermi level the density of states, per eV and atom and averaged over about 0.1 eV, is highest (1.52) at −1.45 eV. It stays above half of that from −2.98 to −0.93 eV, which reaches beyond those 1.5 eV. Within 1.5 eV of the Fermi level it is lowest (0.000) at the upper end of that range.", "The remaining notes are on the crystal's structure and ground state.", "The magnetic order is undecided, since no order with opposed spins was tried."]}, "run_times": {"this_property": ["Our DFT code, r²SCAN+rVV10 single point with density of states (9 atoms, 6×6×6 k-mesh, 11×11×11 k-mesh for the density of states, spin-polarised): 51 s on 16 vCPUs (Intel Xeon)."]}}